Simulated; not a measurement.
{"formula": "CeCuMgS3", "space_group": "P2_1/m", "property": "band gap", "method": {"name": "HSE06, without phonons or spin–orbit coupling", "program": "dft", "known_error": "We have no test on such magnets, and in our tests on 44 magnetic insulators of 3d metals HSE06 missed the measured gap by 0.7 eV on average."}, "notes": ["The least direct gap is taken within one spin.", "Coordinates of k are in the reciprocal axes of the conventional cell.", "The remaining notes are on the crystal's structure and ground state.", "r²SCAN leaves the 4f electron of trivalent Ce at the Fermi level, which can make an insulator a metal. A partly filled 4f shell has several states in r²SCAN, and a calculation can end in one that is up to 0.1 eV per atom above the lowest.", "r²SCAN can choose the wrong magnetic order, or give one to a crystal that really has none."], "caution": "The crystal's structure or ground state is in some doubt; see the notes after the results.", "values": {"band_gap_eV": 1.6, "gap_type": "indirect, but nearly direct", "valence_top_at": "Γ", "conduction_bottom_at": "zone-boundary point k = (0, 0, 0.5)", "least_direct_gap_eV": 1.62, "least_direct_gap_at": "zone-boundary point k = (0, 0, 0.5)"}, "structure": {"cell": {"a": 7.719, "b": 3.818, "c": 8.348, "beta": 103.67}, "sites": [["Ce", "2e", 0.1914, 0.25, 0.2397], ["Cu", "2e", 0.0851, 0.25, 0.585], ["Mg", "2e", 0.6614, 0.25, 0.155], ["S", "2e", 0.1011, 0.25, 0.864], ["S", "2e", 0.567, 0.25, 0.8416], ["S", "2e", 0.7665, 0.25, 0.4818]], "relaxed_in": "r²SCAN", "starting_structure": "a calculated one from the Alexandria database"}, "ground_state": {"method": "r²SCAN", "program": "dft", "energy_above_hull_meV_per_atom": 37, "band_gap_eV": 0.54, "magnetic_order": "ferromagnetic", "kind_of_order_is_decided_in_this_method": false}, "notes_on_the_results": {"notes": ["Both edges belong to the majority spin.", "The remaining notes are on the crystal's structure and ground state.", "The magnetic order is undecided, since the lowest states are too close to rank with confidence.", "The gap depends on the order: in r²SCAN and on the same k-points, another state, with opposed spins and no net moment, has a gap that is 0.10 eV wider.", "A distortion to a lower symmetry shifts atoms by up to 0.02 Å, which is averaged out in the structure that is given."]}, "run_times": {"this_property": ["HSE06 single point with band energies (12 atoms, 48 k-points, bands at 5 k-points, spin-polarised): 52 min on 16 vCPUs (Intel Xeon)."]}}